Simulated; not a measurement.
{"formula": "Sr2Pt3ZnGe4", "space_group": "P-4m2", "property": "surface energy and work function", "of": {"face": "(1 1 2)", "termination": "PtGe, with Sr2PtZnGe2 at 0.65 Å beneath it as cut"}, "method": {"name": "r²SCAN on a slab", "program": "dft", "known_error": "In our r²SCAN tests, work functions were 0.2 eV too low on average and up to 0.7 (37 faces of 16 crystals), and five elements' mean surface energies within 21% of measurement; compounds' are untested."}, "notes": ["The surface stress is rough: in our test on one face of a metal, it went from 0.8 to 1.9 N/m with the mesh and the thickness.", "The cut breaks 10.8 Sr–Ge (3.33 to 3.37 Å), 8.1 Pt–Ge (2.52 to 2.58 Å), 8.1 Sr–Pt (3.37 to 3.38 Å), 2.7 Pt–Zn (3.10 Å), 2.7 Sr–Zn (3.38 Å) and 2.7 Zn–Ge (2.58 Å) bonds per nm², for the two new faces together.", "The slab is bare and stoichiometric. A learned potential (PET-OMat) chose its cut and starting positions, from which r²SCAN relaxed it. A reconstruction may have been missed, and no other thickness was tried.", "The values leave out spin–orbit coupling."], "structure": {"cell": {"a": 4.39, "c": 10.24}, "sites": [["Sr", "2g", 0, 0.5, 0.2504], ["Pt", "1a", 0, 0, 0], ["Pt", "2g", 0, 0.5, 0.6205], ["Zn", "1b", 0.5, 0.5, 0], ["Ge", "1c", 0.5, 0.5, 0.5], ["Ge", "1d", 0, 0, 0.5], ["Ge", "2g", 0, 0.5, 0.8669]], "relaxed_in": "r²SCAN", "starting_structure": "a calculated one from the Alexandria database", "slab": {"atoms": 40, "thickness_A": 10.6, "surface_cell": {"a": 6.21, "b": 11.98, "gamma": 90.0}}}, "values": {"surface_energy_J_per_m2": 0.91, "work_function_eV": 3.87, "tensile_surface_stress_averaged_over_directions_N_per_m": 1.0, "outer_atoms_move_out_from_slab_middle_A": {"Ge": -0.22, "Pt": -0.3}}, "ground_state": {"method": "r²SCAN", "program": "dft", "energy_above_hull_meV_per_atom": 11, "magnetic_order": "none"}, "run_times": {"this_property": ["The learned potential PET-OMat, first guess at the structure, which DFT may not use (10 atoms): 12 s on 4 vCPUs (AMD EPYC).", "The learned potential PET-OMat, screening and relaxations of candidate slabs, 3 runs (at most 112 atoms): from 32 s (1 face) to 4.9 min (13 faces) on 16 vCPUs, summing to 6.2 min.", "r²SCAN relaxation in a fixed cell, 4 runs (cell with vacuum): from 28 s (20 atoms, 81 k-points, 4 steps) to 2.2 min (40 atoms, 24 k-points, 5 steps) on 16 vCPUs, summing to 5.9 min.", "r²SCAN single point, 8 runs: from 12 s (10 atoms, 1,183 k-points) to 4.5 min (30 atoms, 78 k-points, cell with vacuum) on 16 vCPUs, summing to 11 min.", "Together these used 6.1 vCPU-hours.", "These runs were for 4 cuts of its faces together."]}}